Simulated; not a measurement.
{"formula": "SrMg3Cu8", "space_group": "R3m", "property": "relaxed structure and formation energy", "method": {"name": "r²SCAN", "program": "dft", "known_error": "On alloys and other crystals with few anions or none in our tests, it missed measured formation enthalpies by 0.05 eV per atom and volumes by 1.5% on average. Its competing phases and elements may have used any of our builds. Put on one zero, their energies agreed within 0.13 meV per atom in nine of ten, but about one magnetic run in fifty ended in another state."}, "notes": ["A learned potential took the relaxation's first steps, and DFT finished it. No distortion of lower symmetry was looked for, except any that an order of spins or orbitals brings, so the crystal may be unstable against one.", "The hull is built from a list of measured and predicted phases of these elements, in the same method. Most of those were relaxed by a learned potential and then loosely by DFT, which in a few left the potential's cell as it was.", "In our tests the cohesive energies of 22 transition metals missed by 0.4 eV per atom on average, and a compound carries its elements' errors in proportion.", "The states at the Fermi level are averaged over about 0.1 eV.", "A label such as Mg1 counts that element's sites, in the structure's order.", "The formation energy is relative to fcc Sr (ferromagnetic in r²SCAN, unlike the real metal; the moments lower that metal by about 8 meV per Sr atom), hcp Mg and fcc Cu.", "Our list of phases has no other structure of this formula, so none was compared."], "values": {"formation_energy_eV_per_atom": -0.06, "energy_above_hull_meV_per_atom": 51, "cohesive_energy_eV_per_atom": 3.23, "band_gap_eV": 0.0, "states_at_fermi_level_per_eV_per_atom": 0.4, "unenhanced_sommerfeld_coefficient_mJ_per_K2_per_mol_of_atoms": 0.94, "density_g_per_cm3": 6.05, "volume_Å3_per_atom": 15.3, "magnetic_order": "none", "dimensions_of_bonding": 3, "is_polar": true, "nearest_neighbours_Å": {"Cu–Cu": 2.47, "Mg–Cu": 2.8, "Sr–Cu": 2.96}, "neighbours": {"Sr": "12 Cu (3 at 2.96, 6 at 3.02 and 3 at 3.10 Å) and 4 Mg (3 at 3.22 and 1 at 3.26 Å)", "Mg1": "12 Cu (3 at 2.80, 3 at 2.93 and 6 at 2.97 Å), 3 Mg at 3.02 Å and 1 Sr at 3.26 Å", "Mg2": "12 Cu (3 at 2.83, 3 at 2.93 and 6 at 2.96 Å) and 4 Mg (1 at 2.91 and 3 at 3.02 Å)", "Mg3": "12 Cu (6 at 2.85, 3 at 3.01 and 3 at 3.40 Å), 1 Mg at 2.91 Å and 3 Sr at 3.22 Å", "Cu1": "6 Cu (3 at 2.57 and 3 at 2.69 Å), 3 Sr at 2.96 Å and 3 Mg at 3.01 Å [icosahedron]", "Cu2": "6 Cu (3 at 2.47 and 3 at 2.48 Å) and 6 Mg at 2.93 Å [icosahedron]", "Cu3": "6 Cu at 2.47 to 2.69 Å, 4 Mg (1 at 2.83, 2 at 2.97 and 1 at 3.40 Å) and 2 Sr at 3.02 Å [icosahedron]", "Cu4": "6 Cu (3 at 2.48, 2 at 2.54 and 1 at 2.57 Å), 5 Mg (1 at 2.80, 2 at 2.85 and 2 at 2.96 Å) and 1 Sr at 3.10 Å [icosahedron]"}, "lowest_mixture_of_other_formulas": [{"formula": "MgCu2", "space_group": "Fd-3m", "share_of_atoms": 0.75, "formation_energy_eV_per_atom": -0.126, "structure_is_from": "the Materials Project"}, {"formula": "SrCu3", "space_group": "R-3m", "share_of_atoms": 0.167, "formation_energy_eV_per_atom": -0.062, "structure_is_from": "OQMD"}, {"formula": "SrCu", "space_group": "P6_3/mmc", "share_of_atoms": 0.083, "formation_energy_eV_per_atom": -0.076, "structure_is_from": "the Materials Project"}], "energy_above_that_mixture_meV_per_atom": 51}, "structure": {"cell": {"a": 5.021, "c": 25.227}, "sites": [["Sr", "3a", 0, 0, 0], ["Mg", "3a", 0, 0, 0.1294], ["Mg", "3a", 0, 0, 0.4963], ["Mg", "3a", 0, 0, 0.6114], ["Cu", "3a", 0, 0, 0.3096], ["Cu", "3a", 0, 0, 0.812], ["Cu", "9b", 0.1653, 0.8347, 0.3999], ["Cu", "9b", 0.1684, 0.8316, 0.8915]], "relaxed_in": "r²SCAN", "before_relaxation": {"source": "a calculated one from the Alexandria database", "space_group": "R3m", "cell": {"a": 5.102, "c": 25.232}, "sites": [["Sr", "3a", 0, 0, 0], ["Mg", "3a", 0, 0, 0.1306], ["Mg", "3a", 0, 0, 0.4976], ["Mg", "3a", 0, 0, 0.6125], ["Cu", "3a", 0, 0, 0.3109], ["Cu", "3a", 0, 0, 0.8131], ["Cu", "9b", 0.1652, 0.8348, 0.4005], ["Cu", "9b", 0.1687, 0.8313, 0.8922]]}}, "notes_on_the_results": {"notes": ["No lower state came from starting with parallel spins."]}, "run_times": {"relaxation_and_ground_state": ["The learned potential PET-MAD, first guess at the structure, which DFT may not use (12 atoms): 8 s on 4 vCPUs (AMD EPYC).", "r²SCAN single point, 5 runs (12 atoms): from 18 s (196 k-points, light settings) to 42 s (500 k-points) on 4 vCPUs (Intel Xeon), summing to 2.5 min.", "r²SCAN relaxation (12 atoms, 242 k-points, 5 steps): 20 s on 16 vCPUs (Intel Xeon).", "r²SCAN single point with band energies (12 atoms, 256 k-points, bands at 150 k-points): 33 s on 16 vCPUs (Intel Xeon).", "Together these used 25 vCPU-minutes."]}}